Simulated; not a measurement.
{"formula": "MgPt3In2", "space_group": "P2/m", "property": "orbital make-up of the electronic states", "method": {"name": "r²SCAN, with Löwdin's projections of the states", "program": "our DFT code", "known_error": "In our tests on 61 crystals, our DFT code and VASP agreed within 0.05 eV on a centre and 1 point on a share nine times in ten, but another choice of orbitals often changes a share by 10 to 60% of itself, and typically moves a centre by 0.1 eV, or by 0.3 for an early metal's d and 0.7 for a metal's p."}, "notes": ["Our DFT code projects the states on free atoms' orbitals, made orthogonal by Löwdin's method, and our own script averages over energy, so counts and shares are approximate.", "A shell's centre is the mean energy of the middle 80% of its filled states, over all its element's atoms, and its marks are the means around their 10% and 90% points. Its count includes its share of the bonds, so a formally empty shell has one too.", "Energies are from the Fermi level, and states are counted down to −12 eV, or −17 for In 5s and In 5p. A shell may have gaps between its marks, so its centre is a mean and needn't be a level. Weight in a distant band can pull a mark far out, and the centre too.", "Densities of states are of both spins, and are converged to about 5%, except beside narrow peaks and in dips. Those at the Fermi level are averaged over about 0.1 eV, so beside a steep edge they take in its tail.", "The rest of the states lies in shells that aren't named, such as most elements' outer s, or in no orbital, as between the atoms. Most metals' empty p shells aren't projected on, so their neighbours' counts and shares take in part of that weight.", "These states are calculated without spin–orbit coupling, which would split In 5p and Pt 5d."], "structure": {"cell": {"a": 4.853, "b": 5.886, "c": 7.574, "beta": 109.47}, "sites": [["Mg", "2m", 0.1236, 0, 0.3378], ["Pt", "2i", 0, 0.249, 0], ["Pt", "4o", 0.3877, 0.2474, 0.6656], ["In", "1d", 0.5, 0, 0], ["In", "1e", 0.5, 0.5, 0], ["In", "2n", 0.1216, 0.5, 0.3358]], "relaxed_in": "r²SCAN", "starting_structure": "a calculated one from the Alexandria database"}, "values": {"filled_shells": {"Pt 5d": {"electrons_per_atom": 9.2, "centre_eV": -3.48, "lower_mark_eV": -5.3, "upper_mark_eV": -1.9}, "In 5s": {"electrons_per_atom": 1.1, "centre_eV": -7.06, "lower_mark_eV": -9.8, "upper_mark_eV": -2.2}, "In 5p": {"electrons_per_atom": 2.3, "centre_eV": -4.52, "lower_mark_eV": -8.2, "upper_mark_eV": -1.0}}, "states_at_the_fermi_level_per_eV_per_atom": 0.27, "mean_states_per_eV_per_atom_in_ranges_from_the_fermi_level": {"−1.5 to 0 eV": 0.33, "−0.3 to 0 eV": 0.26, "0 to 0.3 eV": 0.29, "0 to 1.5 eV": 0.31}, "shares_at_the_fermi_level_percent": {"Pt 5d": 36, "In 5p": 33, "In 5s": 8, "the rest": 24}, "states_at_the_fermi_level_per_eV_per_atom_of_its_element": {"Pt 5d": 0.2, "In 5s": 0.063, "In 5p": 0.27}}, "ground_state": {"method": "r²SCAN", "program": "our DFT code", "energy_above_hull_meV_per_atom": 72, "magnetic_order": "none"}, "notes_on_the_results": {"notes": ["Within 1.5 eV of the Fermi level the density of states, per eV and atom and averaged over about 0.1 eV, is highest (0.47) at −1.45 eV. Within 1.5 eV of the Fermi level it is lowest (0.25) at −0.20 eV."]}, "run_times": {"this_property": ["Our DFT code, r²SCAN single point with density of states (12 atoms, 240 k-points, 1,386-point k-mesh for the density of states): 92 s on 16 vCPUs (Intel Xeon)."]}}